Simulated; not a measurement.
{"material": "amorphous Ge₂₃Ga₅Se₇₂", "nominal_atomic_percent": {"Ga": 5.0, "Ge": 23.0, "Se": 72.0}, "how_its_cells_were_made": "A learned potential (a NEP) cooled 6 melts of about 100 atoms (starting temperature 1200 K) at 0.7 K/ps, under 0.3 GPa, and another, PET-MAD, annealed them. VASP, in r²SCAN+rVV10 without spin, then relaxed each glass's atoms and volume at 0 K. The melts were cooled under a load, which was chosen to bring six trial glasses near their measured densities. So fast a quench leaves more disorder than a real glass has, and the composition may really crystallise or unmix.", "cell": "Number 1 of 6. One cell's values scatter about the glass's.", "atoms_in_the_cell": {"Ga": 4, "Ge": 23, "Se": 71}, "structure": {"method": "A learned potential's quench, last relaxed in r²SCAN+rVV10 by our DFT code.", "cubic_cell_side_angstrom": 14.667, "positions_angstrom": {"Ga": [[7.99, 12.24, 4.53], [2.51, 10.88, 12.51], [6.67, 14.46, 13.95], [9.46, 11.72, 0.96]], "Ge": [[2.69, 8.82, 4.97], [13.7, 1.23, 4.57], [6.85, 0.01, 7.4], [10.17, 5.95, 10.89], [8.08, 4.91, 4.51], [8.79, 5.54, 8.0], [11.49, 10.68, 8.38], [0.94, 7.06, 7.46], [10.47, 5.65, 2.82], [13.17, 13.1, 7.54], [14.55, 9.46, 0.57], [3.06, 14.09, 13.84], [12.59, 2.89, 1.68], [9.93, 12.68, 12.68], [2.03, 5.4, 5.28], [6.62, 11.25, 7.61], [8.45, 1.19, 12.12], [5.33, 8.61, 12.33], [11.27, 9.14, 1.98], [12.43, 7.18, 9.07], [1.33, 2.28, 0.33], [4.87, 10.91, 4.61], [3.3, 2.9, 2.68]], "Se": [[5.68, 2.64, 2.53], [3.98, 2.81, 7.97], [5.15, 4.49, 10.92], [1.37, 13.04, 0.58], [11.81, 7.57, 11.31], [3.4, 12.96, 11.81], [9.92, 4.44, 12.63], [10.32, 4.09, 4.6], [7.41, 12.98, 8.98], [2.41, 9.5, 10.6], [4.32, 10.13, 14.02], [12.45, 8.68, 14.58], [2.22, 6.96, 3.51], [11.79, 1.12, 6.06], [12.84, 0.71, 8.11], [11.39, 12.61, 14.49], [9.86, 12.68, 3.1], [4.83, 14.17, 0.72], [8.72, 3.22, 10.91], [9.09, 9.35, 1.23], [0.25, 12.93, 5.9], [6.73, 7.25, 13.64], [13.75, 2.27, 14.37], [11.93, 8.56, 7.26], [13.91, 3.41, 3.58], [14.44, 5.58, 6.03], [2.69, 10.83, 3.72], [11.61, 7.52, 3.68], [5.9, 9.33, 8.86], [8.06, 6.74, 6.13], [14.48, 10.04, 2.82], [13.16, 14.46, 2.75], [12.25, 11.09, 2.94], [2.28, 4.36, 1.09], [3.33, 3.18, 10.17], [4.71, 12.23, 6.59], [6.51, 10.18, 11.02], [10.66, 10.61, 11.83], [11.58, 4.86, 0.88], [3.51, 7.51, 11.29], [2.35, 1.53, 13.02], [11.13, 5.0, 8.76], [8.13, 5.94, 2.38], [11.17, 12.21, 6.62], [6.28, 0.42, 11.67], [0.99, 0.49, 5.72], [2.74, 3.19, 4.97], [1.94, 0.96, 2.19], [8.34, 1.63, 8.5], [5.78, 3.76, 13.07], [5.0, 8.69, 5.54], [0.42, 11.44, 13.72], [0.02, 6.81, 9.61], [1.09, 9.28, 6.67], [8.46, 1.37, 14.46], [11.23, 1.04, 2.32], [3.13, 6.14, 7.27], [7.84, 14.52, 5.29], [3.35, 8.49, 0.82], [6.39, 3.22, 4.71], [8.21, 10.41, 6.1], [4.48, 0.55, 7.51], [9.62, 10.26, 9.77], [7.8, 12.22, 13.79], [5.1, 5.63, 14.28], [10.14, 14.47, 11.18], [6.27, 11.66, 2.96], [1.39, 7.78, 14.47], [8.17, 6.77, 9.92], [13.41, 11.61, 9.41], [7.47, 3.61, 7.55]]}}, "density": {"method": "The volume that VASP's r²SCAN+rVV10 gave after the learned potential's quench.", "known_error": "It was about 4% under the measured density in 32 chalcogenide glasses and films.", "g_per_cm3": 3.98}, "thermal_conductivity": {"method": "Calculated by the harmonic theory of Allen and Feldman, in r²SCAN+rVV10 without spin, by our plane-wave PAW DFT code. That relaxed the cell's atoms again at its volume, to 0.003 eV/Å, and found its force constants by perturbation theory, at 420 eV and Γ. They were interpolated to 4×4×4 wavevectors, with the long-ranged forces of the Born charges. A mode's diffusivity sums its couplings to the others by the heat flux, and we gave that sum's delta function a Gaussian's standard deviation of 0.41 meV, which is four spacings of the lower half of the modes. The modes have Bose–Einstein statistics, and the structure is frozen at every temperature. Anharmonicity, the long free paths of sound waves, any electrons' heat and a film's interfaces are left out.", "known_error": "It usually reads low, and it failed its check on changes. For about 35 chalcogenide glasses and films at room temperature, it gave a median of about 0.75 of the measured value, and 0.6 to 1.15 for eight in ten. Most bulk selenides read about 0.7, as did Ge₂Sb₂Te₅, the best-measured film, while one laboratory's films and two Te-rich glasses mostly read high. It followed the changes among bulk Ge–Ga–Se glasses, but among like tellurides it did worse than assuming none. Other temperatures are unchecked, and many such glasses soften or crystallise below 600 K.", "at_300_k_w_per_m_k": 0.134, "along_x_y_and_z_at_300_k_w_per_m_k": [0.129, 0.157, 0.117], "by_temperature_w_per_m_k": {"100 K": 0.118, "150 K": 0.127, "200 K": 0.131, "250 K": 0.133, "300 K": 0.134, "400 K": 0.136, "500 K": 0.136, "600 K": 0.137}}, "dielectric_response": {"method": "Perturbation theory in r²SCAN+rVV10 by our DFT code, on one shifted k-point, with the ions' part from the harmonic modes at Γ. One soft mode can dominate that part in a cell.", "known_error": "These weren't checked against measurements, and defect levels in a quenched cell's gap can inflate them. In 99 chalcogenide cells the electronic constant was a median 6% above that of a method in VASP, and the static one 9%.", "electronic_dielectric_constant": 6.1, "static_dielectric_constant": 8.49, "mean_born_charges_e": {"Ga": 2.34, "Ge": 2.38, "Se": -0.9}}, "run_times": ["r²SCAN+rVV10 relaxation, perturbation theory with a field and Allen–Feldman sums in our DFT code (98 atoms): 3,678 s on 16 vCPUs (AMD EPYC)."]}